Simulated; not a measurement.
{"formula": "Ba2Ag2CoO2Se2", "space_group": "I4/mmm", "property": "pair of antisites", "of": {"defect": "two of Ag, Ba and Co on each other's sites", "charge": 0}, "method": {"name": "r²SCAN supercell, relaxed in a fixed cell", "program": "dft", "known_error": "It wasn't checked against measurement; in our tests larger cells changed it by up to 0.52 eV, and may change it by more where the two atoms aren't neighbours or leave their sites."}, "notes": ["Only the neutral defect was calculated, though in a crystal with a gap a charged one may cost less.", "The remaining notes are on the crystal's structure and ground state.", "r²SCAN can choose the wrong magnetic order, or give one to a crystal that really has none."], "caution": "The crystal's structure or ground state is in some doubt; see the notes after the results.", "values": {"energy_to_exchange_two_nearby_atoms_eV": null}, "structure": {"cell": {"a": 4.202, "c": 20.323}, "sites": [["Ag", "4d", 0, 0.5, 0.25], ["Ba", "4e", 0, 0, 0.4134], ["Co", "2a", 0, 0, 0], ["O", "4c", 0, 0.5, 0], ["Se", "4e", 0, 0, 0.1616]], "relaxed_in": "r²SCAN", "starting_structure": "a measured one from the Crystallography Open Database"}, "ground_state": {"method": "r²SCAN", "program": "dft", "energy_above_hull_meV_per_atom": 62, "magnetic_order": "antiferromagnetic"}, "notes_on_the_results": {"notes": ["Its energy isn't settled. The crystal itself has a lower form, into which the defect lets it relax. With both atoms back on their own sites, the supercell of 72 atoms relaxes to 6 meV per atom under the crystal, or 0.43 eV in all. There O has moved furthest, by 0.37 Å, and to within 0.1 Å the space group is P1. In a supercell of 72 atoms that repeats every 11.9 Å, the calculation gave 1.12 eV for the exchange of Ag–Co (5.50 Å). The swap is set against the supercell relaxed without it, which lies 0.43 eV under the undistorted crystal. A lone swap's energy in this crystal may be very different, so nothing here counts as a value. A learned potential (PET-OMat) gave DFT its first guess.", "The remaining notes are on the crystal's structure and ground state.", "Without a U, the gap in r²SCAN of a compound with moments on an open d shell can be several times too narrow."]}, "run_times": {"this_property": ["The learned potential PET-OMat, relaxations of a supercell with an antisite pair (72 atoms, 3 defect positions): 31 s on 16 vCPUs (Intel Xeon).", "r²SCAN relaxation in a fixed cell, 2 runs (72 atoms, 6 k-points, spin-polarised): 7.4 min (9 steps) and 9.5 min (11 steps) on 16 vCPUs.", "r²SCAN single point, 5 runs (72 atoms, spin-polarised): from 2.0 min (6 k-points) to 9.4 min (15 k-points) on 16 vCPUs, summing to 25 min.", "r²SCAN single point, 2 runs (18 atoms, spin-polarised): 91 s (60 k-points) and 2.4 min (24 k-points) on 4 vCPUs (Intel Xeon).", "Together these used 12 vCPU-hours.", "Its runs, timed or not, include those on the perfect crystal."]}}